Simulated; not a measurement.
{"formula": "Na4Ce3BiS8", "space_group": "R-3m", "property": "relaxed structure and formation energy", "method": {"name": "r²SCAN", "program": "dft", "known_error": "On compounds other than oxides and halides in our tests, it missed measured formation enthalpies by 0.06 eV per atom and volumes by 1.6% on average. Its competing phases and elements may have used any of our builds. Put on one zero, their energies agreed within 0.13 meV per atom in nine of ten, but about one magnetic run in fifty ended in another state."}, "notes": ["A learned potential took the relaxation's first steps, and DFT finished it. No distortion of lower symmetry was looked for, except any that an order of spins or orbitals brings, so the crystal may be unstable against one.", "The values with spin–orbit coupling rest on a further run, with no atom moved and the spins started along c. All the others leave it out. In our tests on four compounds of Pb, formation energies lay 0.12 eV per atom below measured enthalpies on average without the coupling, and 0.03 below with it.", "The hull is built from a list of measured and predicted phases of these elements, in the same method. Most of those were relaxed by a learned potential and then loosely by DFT, which in a few left the potential's cell as it was.", "Without spin–orbit coupling, which lowers free atoms of Tl, Pb, Bi and Po, the cohesive energy is too high.", "A label such as Na1 counts that element's sites, in the structure's order.", "The formation energy is relative to bcc Na, fcc Ce, rhombohedral Bi and orthorhombic S₈.", "Our list of phases has no other structure of this formula, so none was compared.", "r²SCAN leaves the 4f electron of trivalent Ce at the Fermi level, which can make an insulator a metal. A partly filled 4f shell has several states in r²SCAN, and a calculation can end in one that is up to 0.1 eV per atom above the lowest.", "Its two gaps alone don't show whether spin–orbit coupling has inverted the bands.", "With spin–orbit coupling a gap in r²SCAN is usually too narrow, unless the bands are inverted, so it needn't be nearer the real one than the gap without.", "r²SCAN can choose the wrong magnetic order, or give one to a crystal that really has none.", "The moment on Ce is the spin alone, without the orbital moment, which opposes the spin and is usually larger."], "caution": "Some of these results are doubtful; see the notes after them.", "structure": {"cell": {"a": 8.284, "c": 19.917}, "sites": [["Na", "3a", 0, 0, 0], ["Na", "9e", 0.5, 0, 0], ["Ce", "9d", 0.5, 0, 0.5], ["Bi", "3b", 0, 0, 0.5], ["S", "6c", 0, 0, 0.2448], ["S", "18h", 0.1681, 0.8319, 0.0877]], "relaxed_in": "r²SCAN", "before_relaxation": {"source": "a calculated one from the Alexandria database", "space_group": "R-3m", "cell": {"a": 8.268, "c": 20.027}, "sites": [["Na", "3a", 0, 0, 0], ["Na", "9e", 0.5, 0, 0], ["Ce", "9d", 0.5, 0, 0.5], ["Bi", "3b", 0, 0, 0.5], ["S", "6c", 0, 0, 0.2438], ["S", "18h", 0.1666, 0.8334, 0.0887]]}}, "values": {"formation_energy_eV_per_atom": -1.791, "energy_above_hull_meV_per_atom": 0, "cohesive_energy_eV_per_atom": 4.42, "band_gap_eV": 0.87, "density_g_per_cm3": 4.12, "volume_Å3_per_atom": 24.66, "magnetic_order": "ferrimagnetic", "kind_of_order_is_decided_in_this_method": false, "net_moment_μB_per_formula_unit": 1.0, "formation_energy_with_spin_orbit_eV_per_atom": -1.766, "band_gap_with_spin_orbit_eV": 0.59, "dimensions_of_bonding": 3, "is_polar": false, "nearest_neighbours_Å": {"Bi–S": 2.84, "Ce–S": 2.85, "Na–S": 2.95}, "neighbours": {"Na1": "6 S at 2.98 Å [NaS₆ octahedron]", "Na2": "6 S (4 at 2.95 and 2 at 2.97 Å) [NaS₆ octahedron]", "Ce": "6 S (2 at 2.85 and 4 at 2.87 Å) [CeS₆ octahedron, angles 87 to 93°]", "Bi": "6 S at 2.84 Å [BiS₆ octahedron]", "S1": "3 Ce at 2.85 Å and 3 Na at 2.97 Å", "S2": "1 Bi at 2.84 Å, 2 Ce at 2.87 Å and 3 Na (2 at 2.95 and 1 at 2.98 Å)"}, "lowest_mixture_of_other_formulas": [{"formula": "NaCeS2", "space_group": "R-3m", "share_of_atoms": 0.75, "formation_energy_eV_per_atom": -2.094, "structure_is_from": "the Materials Project"}, {"formula": "NaBiS2", "space_group": "R-3m", "share_of_atoms": 0.25, "formation_energy_eV_per_atom": -0.878, "structure_is_from": "the Materials Project"}], "energy_above_that_mixture_meV_per_atom": -1}, "notes_on_the_results": {"notes": ["Through its 6 S, Na1 shares edges with 6 Na and 6 Ce, and corners with 6 Bi. Through its 6 S, Na2 shares edges with 6 Na, 4 Ce and 2 Bi, and corners with 6 Ce. Through its 6 S, Ce shares edges with 6 Na, 4 Ce and 2 Bi, and corners with 6 Na. Through its 6 S, Bi shares edges with 6 Na and 6 Ce, and corners with 6 Na.", "The magnetic order is undecided, since the lowest states are too close to rank with confidence.", "The magnetic order is in doubt, since the runs that ranked the orders may have filled the orbitals differently.", "Whether the band gap is direct is left open, since the calculated cell is nearly 4 copies of a smaller one, whose bands it folds together.", "Beside the open 4f shell of trivalent Ce, the gap in r²SCAN usually opens at the 4f levels, and one of this size was typically a third of HSE06's in our tests."]}, "run_times": {"relaxation_and_ground_state": ["The learned potential PET-MAD, first guess at the structure, which DFT may not use (16 atoms): 15 s on 4 vCPUs (AMD EPYC).", "r²SCAN single point, 5 runs (16 atoms, spin-polarised): from 84 s (3×3×3 k-mesh, light settings) to 2.9 min (4×4×4 k-mesh, light settings) on 4 vCPUs (Intel Xeon), summing to 9.6 min.", "r²SCAN single point, 8 runs (spin-polarised): from 40 s (32 atoms, 25 k-points, light settings) to 8.8 min (32 atoms, 64 k-points) on 16 vCPUs (Intel Xeon), summing to 22 min.", "r²SCAN relaxation (16 atoms, 4×4×4 k-mesh, spin-polarised, 5 steps): 2.5 min on 16 vCPUs (Intel Xeon).", "r²SCAN single point (16 atoms, 3×3×3 k-mesh, light settings): 9 s on 4 vCPUs (Intel Xeon).", "r²SCAN single point with band energies, 3 runs (16 atoms, spin-polarised): from 58 s (3×3×3 k-mesh, bands at 12 k-points) to 4.1 min (128 k-points, bands at 135 k-points) on 16 vCPUs (Intel Xeon), summing to 7.0 min.", "r²SCAN+SOC single point with band energies, 2 runs (16 atoms, 3×3×3 k-mesh): 4.5 min (bands at 12 k-points) and 23 min (with a search for the band edges over many further k-points) on 16 vCPUs (Intel Xeon).", "Together these used 16 vCPU-hours."]}}